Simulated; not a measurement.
{"formula": "NbTeSeI2", "space_group": "C2/m", "property": "effective masses", "method": {"name": "r²SCAN+rVV10 without spin–orbit coupling or phonons, as the bare bands' conductivity masses, averaged over each edge's carriers at 300 K", "program": "The DFT code and BoltzTraP2 26.3.1"}, "notes": ["The layers lie in the ab plane.", "A carrier's mass is the harmonic mean over directions.", "The distance to the next band is the least at one k-point, among the states within 0.1 eV of the edge.", "Coordinates of k are in the reciprocal axes of the conventional cell."], "caution": "Some of these results are doubtful; see the notes after them.", "values": {"electron_mass_mₑ": 0.68, "electron_masses_by_direction_mₑ": {"at 18° from c": 0.32, "along b": 1.1, "at 18° from the normal to the bc plane": 2.6}, "electron_mass_within_layers_mₑ": 0.82, "electron_density_of_states_mass_mₑ": 1.0, "effective_density_of_conduction_states_at_300_K_per_cm3": 2.5e+19, "conduction_bottom_at": "Γ", "distance_to_the_next_conduction_band_eV": 0.81, "hole_mass_mₑ": 1.7, "hole_masses_by_direction_mₑ": {"at 2° from [101]": 1.1, "along b": 1.9, "at 3° from [10−1]": 3.1}, "hole_mass_within_layers_mₑ": 1.9, "hole_density_of_states_mass_mₑ": 2.5, "effective_density_of_valence_states_at_300_K_per_cm3": 9.8e+19, "valence_top_at": "near k = (0, 0.6, 0.5)", "distance_to_the_next_valence_band_eV": 0.47}, "structure": {"cell": {"a": 7.186, "b": 12.318, "c": 7.782, "beta": 112.98}, "sites": [["Nb", "4g", 0, 0.121, 0], ["Te", "4i", 0.166, 0, 0.3374], ["Se", "4i", 0.3262, 0, 0.1081], ["I", "8j", 0.2217, 0.2059, 0.7708]], "relaxed_in": "r²SCAN+rVV10", "starting_structure": "a calculated one, made by putting other elements into a structure from the Materials Project or the Crystallography Open Database and relaxing it with the learned potential PET-OMat"}, "ground_state": {"method": "r²SCAN+rVV10", "program": "dft", "energy_above_hull_meV_per_atom": 15, "magnetic_order": "none"}, "notes_on_the_results": {"notes": ["The gap of these bands, 0.68 eV, is well under HSE06's with spin–orbit coupling, 1.23, so their edges may be other states than the real ones, or have other shapes.", "The remaining notes are on the crystal's structure and ground state.", "At its size, the gap in r²SCAN+rVV10 is typically 20 to 40% too narrow, by our tests, and can be under half the real one."], "on_the_method": {"known_error": "These bands' gap is far from HSE06's, which our tests don't cover, and a light band's mass can then be off by a factor of two or more."}}, "run_times": {"this_property": ["r²SCAN+rVV10 single point with band energies, 6 runs (10 atoms, 84 k-points): from 7 s (bands at 46 k-points) to 46 s (bands at 320 k-points) on 16 vCPUs, summing to 2.9 min.", "r²SCAN+rVV10 single point with band energies (10 atoms, 84 k-points, bands at 1 k-point): 20 s on 4 vCPUs (Intel Xeon).", "BoltzTraP2, band interpolation and Boltzmann transport (10 atoms, 3 bands, 604 irreducible k-points): 25 s on 4 vCPUs (AMD EPYC).", "Together these used 49 vCPU-minutes."]}}